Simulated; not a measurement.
{"formula": "AgAu3Si", "space_group": "Amm2", "property": "Mössbauer parameters", "of": {"nucleus": "197Au"}, "method": {"name": "r²SCAN", "program": "dft", "known_error": "Those of linear gold(I) were 11 to 38% too small, and those of square-planar gold(III) up to 1.9 mm/s off, most of all where the measured one is near zero."}, "notes": ["Spin–orbit coupling is left out, which can move the gradients at and beside Au. In our tests it moved some heavy elements' by next to nothing, and Bi's in Bi₂Se₃ by over half.", "The line was fitted to shifts from −1.47 to +2.45 mm/s, so one outside that range may be further off."], "structure": {"cell": {"a": 2.926, "b": 12.814, "c": 9.915}, "sites": [["Ag", "2a", 0, 0, 0], ["Ag", "2b", 0.5, 0, 0.4961], ["Au", "4d", 0, 0.1087, 0.2902], ["Au", "4d", 0, 0.1091, 0.7004], ["Au", "4e", 0.5, 0.1869, 0.0567], ["Si", "4e", 0.5, 0.2311, 0.8249]], "relaxed_in": "r²SCAN", "starting_structure": "a calculated one from the Alexandria database"}, "values": {"sites": {"Au1": {"isomer_shift_mm_per_s": null, "quadrupole_splitting_mm_per_s": 1.56, "Vzz_1e21_V_per_m2": 14.5, "asymmetry": 0.33, "Vzz_axis": "at 63° to its shortest bond (to Si)"}, "Au2": {"isomer_shift_mm_per_s": null, "quadrupole_splitting_mm_per_s": 2.7, "Vzz_1e21_V_per_m2": 24.0, "asymmetry": 0.61, "Vzz_axis": "at 86° to its shortest bond (to Si)"}, "Au3": {"isomer_shift_mm_per_s": null, "quadrupole_splitting_mm_per_s": 1.63, "Vzz_1e21_V_per_m2": 14.9, "asymmetry": 0.46, "Vzz_axis": "at 83° to its shortest bond (to Si)"}}}, "ground_state": {"method": "r²SCAN", "program": "dft", "energy_above_hull_meV_per_atom": 110, "magnetic_order": "none"}, "notes_on_the_results": {"notes": ["The parameters are for atoms at rest. Velocities are for the γ ray of 77.3 keV. The splitting has the sign of eQVzz, for the ground level's tabulated quadrupole moment Q of +547 mb (Stone, IAEA, INDC(NDS)-0833, 2021). A site's number counts its element's sites in the structure's order.", "At Au1 the isomer shift comes out as +1.98 mm/s.", "At Au2 the isomer shift comes out as +2.87 mm/s.", "At Au3 the isomer shift comes out as +2.73 mm/s.", "By Löwdin's projections in the DFT code, Au1's d orbitals hold 9.67 electrons, and dxy + dx²−y² − (dxz + dyz)/2 − dz² is −0.05, with z along the axis of Vzz; Au2's d orbitals hold 9.66 electrons, and dxy + dx²−y² − (dxz + dyz)/2 − dz² is −0.14, with z along the axis of Vzz; Au3's d orbitals hold 9.70 electrons, and dxy + dx²−y² − (dxz + dyz)/2 − dz² is −0.06, with z along the axis of Vzz. These counts move charge from anions to cations, so they compare only between sites with like neighbours, and to about 0.03 electron. A positive imbalance makes Vzz more positive, but uneven p orbitals, which aren't counted, often outweigh it.", "The isomer shift is against a source in Pt, from the density at the nucleus by a straight line that is fitted to the measured shifts of 12 sites. It misses those by nearly a fifth of their range, so the shift isn't given as a value."]}, "run_times": {"this_property": ["r²SCAN single point with electric field gradients (10 atoms, 2,200 k-points): 72 s on 16 vCPUs (Intel Xeon).", "r²SCAN single point with electric field gradients on a coarser k-mesh as a check (10 atoms, 1,020 k-points): 88 s on 4 vCPUs (Intel Xeon).", "r²SCAN single point (10 atoms, 450 k-points): 2.0 min on 4 vCPUs (Intel Xeon).", "Together these used 33 vCPU-minutes."]}}